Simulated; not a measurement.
{"formula": "Cs2Rb3Br5", "space_group": "C2/m", "property": "band gap", "method": {"name": "HSE06, without phonons or spin–orbit coupling, but for the values that name the coupling", "program": "dft"}, "notes": ["The change that spin–orbit coupling makes to the gap is from HSE06 made self-consistent with it."], "structure": {"cell": {"a": 17.857, "b": 4.737, "c": 12.73, "beta": 126.7}, "sites": [["Cs", "4i", 0.17, 0, 0.7689], ["Rb", "2a", 0, 0, 0], ["Rb", "4i", 0.3864, 0, 0.6265], ["Br", "2d", 0, 0.5, 0.5], ["Br", "4i", 0.2076, 0, 0.3034], ["Br", "4i", 0.4027, 0, 0.0834]], "relaxed_in": "r²SCAN+rVV10", "starting_structure": "a calculated one from the Alexandria database"}, "values": {"band_gap_eV": 5.2, "gap_type": "direct", "valence_top_at": "Γ", "conduction_bottom_at": "Γ", "least_direct_gap_eV": 5.2, "band_gap_with_spin_orbit_eV": 5.07, "least_direct_gap_with_spin_orbit_eV": 5.07}, "ground_state": {"method": "r²SCAN+rVV10", "program": "dft", "energy_above_hull_meV_per_atom": 54, "band_gap_eV": 4.49, "magnetic_order": "none"}, "notes_on_the_results": {"on_the_method": {"known_error": "In our tests on ten ionic halides to which it gave 4 to 6 eV, HSE06 was 1.1 to 2.6 eV narrower than the measured band gap."}}, "run_times": {"this_property": ["HSE06 single point with band energies, 2 runs (10 atoms, bands at 3 k-points): 7 s (16 k-points) and 15 s (24 k-points) on 16 vCPUs.", "r²SCAN+SOC single point with band energies (10 atoms, 24 k-points, with a search for the band edges over many further k-points): 21 s on 16 vCPUs (Intel Xeon).", "HSE06+SOC single point (10 atoms, 16 k-points): 59 s on 16 vCPUs (Intel Xeon).", "r²SCAN single point, 2 runs (10 atoms): 9 s (24 k-points) and 19 s (108 k-points) on 4 vCPUs (Intel Xeon).", "r²SCAN single point with band energies (10 atoms, 24 k-points, bands at 74 k-points): 11 s on 16 vCPUs (Intel Xeon).", "r²SCAN single point with band energies (10 atoms, 24 k-points, bands at 5 k-points): 12 s on 4 vCPUs (Intel Xeon).", "Together these used 33 vCPU-minutes."]}}